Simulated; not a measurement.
{"material": "CuAu(101) on Co-ended CoSi(111) (FeSi structure)", "family": "metal films on silicides and a germanide", "design": {"metal": "CuAu(101)", "substrate": "CoSi(111):Co"}, "interface": "CuAu(101) on Co-ended CoSi(111) (FeSi structure)", "metal_structure": "L1₀", "model": "A clean film on a clean face, at 0 K. It is strained to a common cell with at least six of its atoms to a layer, and never to a smaller one or a multiple of that, even where the two lattices match, so it usually meets the face at many different sites. The work of adhesion is the work to part them, or twice the metal's surface energy if that is less. The contact angle follows from it by the Young–Dupré equation.", "method": "r²SCAN+rVV10 with PAW at 450 eV, in the DFT code. The learned potential PET-MAD searched for the face's reconstruction and the film's placing, and DFT relaxed the lowest that it found, with the ceramic's lower half held and the film's outer layers rigid. There is no dipole correction. Each material's crystal and surface energy, and an insulator's band edges, were calculated once beforehand, and aren't among this design's timed runs.", "check_against_measurements": {"summary": "No measurement of wetting was found for these crystals, so the values are unchecked. On insulating oxides and halides, the same method's changes were 0.73 J/m² off, against 0.84 for predicting none.", "properties": {}}, "warnings": ["This face's ending names its highest atoms, or an ionic crystal's highest cation, which needn't make up its whole outer plane.", "The film is perfectly ordered, and none of its elements is let gather at a face. Its contact angle is only formal."], "caution": "Some of these results are doubtful; see the notes after them.", "work_of_adhesion_J_per_m2": 2.49, "work_to_part_J_per_m2": 2.49, "work_to_part_before_sides_relax_J_per_m2": 3.01, "work_to_part_by_PET_MAD_J_per_m2": 1.94, "given_back_as_sides_relax_J_per_m2": {"film": 0.46, "ceramic": 0.05}, "contact_angle_degrees": 39, "metal_surface_energy_J_per_m2": 1.41, "ceramic_surface_energy_mean_of_both_faces_J_per_m2": 2.83, "first_layer_above_highest_ceramic_atom_angstrom": 1.6, "first_layer_to_nearest_ceramic_atom": {"Au–Co": {"least_angstrom": 2.48, "mean_angstrom": 2.74, "film_atoms": 8, "film_atoms_near_the_least": 7, "near_means_within_angstrom": 0.35}, "Au–Si": {"least_angstrom": 2.5, "mean_angstrom": 2.66, "film_atoms": 8, "film_atoms_near_the_least": 7, "near_means_within_angstrom": 0.35}, "Cu–Co": {"least_angstrom": 2.31, "mean_angstrom": 2.71, "film_atoms": 8, "film_atoms_near_the_least": 4, "near_means_within_angstrom": 0.35}, "Cu–Si": {"least_angstrom": 2.32, "mean_angstrom": 2.49, "film_atoms": 8, "film_atoms_near_the_least": 8, "near_means_within_angstrom": 0.35}}, "in_the_top_angstrom_of_a_cell_of_the_bare_face": "1 Co and 3 Si", "area_angstrom2": 99.5, "film_principal_strains": [0.0231, -0.0583], "angle_as_laid_between_film_shortest_in_plane_bond_and_face_shortest_repeat_degrees": 30.0, "k_mesh": [3, 3, 1], "crystals": ["CoSi is indexed in P213, with a = 4.376 Å, as DFT relaxed it. It started from the Crystallography Open Database's entry 1010036, which PET-MAD relaxed first.", "CuAu is indexed in P4/mmm, with a = 2.845 Å, c = 3.533 Å, as DFT relaxed it. It started from the Crystallography Open Database's entry 9004223, which PET-MAD relaxed first."], "structure_relaxed_by_PET_MAD": {"cell_angstrom": [[-9.282, -5.359, 0.0], [0.0, -10.718, 0.0], [0.0, 0.0, 29.287]], "elements": ["Co", "Co", "Co", "Si", "Si", "Si", "Si", "Si", "Si", "Si", "Si", "Si", "Co", "Co", "Co", "Co", "Co", "Co", "Co", "Co", "Co", "Si", "Si", "Si", "Co", "Co", "Co", "Si", "Si", "Si", "Si", "Si", "Si", "Si", "Si", "Si", "Co", "Co", "Co", "Co", "Co", "Co", "Co", "Co", "Co", "Si", "Si", "Si", "Co", "Co", "Co", "Si", "Si", "Si", "Si", "Si", "Si", "Si", "Si", "Si", "Co", "Co", "Co", "Co", "Co", "Co", "Co", "Co", "Co", "Si", "Si", "Si", "Co", "Co", "Co", "Si", "Si", "Si", "Si", "Si", "Si", "Si", "Si", "Si", "Co", "Co", "Co", "Co", "Co", "Co", "Co", "Co", "Co", "Si", "Si", "Si", "Cu", "Cu", "Cu", "Cu", "Cu", "Cu", "Cu", "Cu", "Au", "Au", "Au", "Au", "Au", "Au", "Au", "Au", "Cu", "Cu", "Cu", "Cu", "Cu", "Cu", "Cu", "Cu", "Au", "Au", "Au", "Au", "Au", "Au", "Au", "Au", "Cu", "Cu", "Cu", "Cu", "Cu", "Cu", "Cu", "Cu", "Au", "Au", "Au", "Au", "Au", "Au", "Au", "Au", "Cu", "Cu", "Cu", "Cu", "Cu", "Cu", "Cu", "Cu", "Au", "Au", "Au", "Au", "Au", "Au", "Au", "Au"], "positions_angstrom": [[0.01, -3.521, 15.146], [-6.222, -14.309, 15.207], [-3.034, -8.958, 15.152], [-2.524, -11.033, 14.538], [-8.689, -10.975, 14.636], [-5.549, -5.645, 14.663], [-2.12, -3.116, 14.661], [-8.312, -13.771, 14.657], [-5.166, -8.441, 14.691], [-4.726, -12.73, 14.756], [-1.598, -7.333, 14.641], [-7.715, -7.375, 14.599], [-0.666, -1.38, 13.879], [-6.882, -12.117, 13.88], [-3.772, -6.769, 13.846], [-7.06, -9.429, 13.796], [-3.987, -4.062, 13.847], [-0.854, -9.434, 13.847], [-1.538, -5.242, 13.802], [-7.731, -5.249, 13.848], [-4.644, -10.626, 13.817], [0.004, -3.553, 12.983], [-6.2, -14.291, 13.02], [-3.089, -8.929, 12.988], [-3.1, -12.51, 12.8], [0.001, -7.142, 12.785], [-6.174, -7.148, 12.79], [-2.515, -3.91, 12.105], [-8.696, -14.629, 12.107], [-5.592, -9.263, 12.087], [-5.229, -11.963, 12.105], [-2.128, -6.592, 12.09], [-8.314, -6.583, 12.108], [-1.534, -10.943, 12.107], [-7.737, -10.939, 12.103], [-4.638, -5.575, 12.113], [-0.652, -4.985, 11.303], [-6.836, -4.986, 11.308], [-3.745, -10.355, 11.31], [-0.898, -2.293, 11.308], [-7.089, -13.018, 11.321], [-3.993, -7.655, 11.309], [-7.722, -8.785, 11.303], [-4.64, -3.43, 11.318], [-1.54, -8.792, 11.304], [-3.093, -1.787, 10.489], [0.001, -7.145, 10.484], [-6.186, -7.139, 10.485], [-6.188, -10.718, 10.261], [-3.094, -5.359, 10.261], [0.0, 0.0, 10.261], [-8.698, -7.464, 9.543], [-5.604, -12.823, 9.543], [-2.51, -7.464, 9.543], [-8.303, -10.171, 9.544], [-5.209, -4.812, 9.544], [-2.115, -10.171, 9.544], [-1.563, -3.802, 9.543], [-7.751, -14.52, 9.543], [-4.657, -9.161, 9.543], [-3.764, -3.172, 8.772], [-0.67, -8.531, 8.772], [-6.858, -8.531, 8.772], [-3.959, -11.231, 8.772], [-0.865, -5.872, 8.772], [-7.053, -5.872, 8.772], [-1.558, -1.675, 8.772], [-7.746, -12.393, 8.772], [-4.652, -7.034, 8.772], [-6.188, -10.718, 8.02], [-3.094, -5.359, 8.02], [-9.282, -5.359, 8.02], [-9.282, -8.932, 7.8], [-6.188, -3.573, 7.8], [-3.094, -8.932, 7.8], [-2.543, -11.051, 6.868], [-8.731, -11.051, 6.868], [-5.637, -5.692, 6.868], [-2.11, -2.99, 6.869], [-8.298, -13.708, 6.869], [-5.204, -8.349, 6.869], [-4.628, -12.755, 6.868], [-1.534, -7.396, 6.868], [-7.722, -7.396, 6.868], [-0.607, -1.396, 6.369], [-6.795, -12.114, 6.369], [-3.701, -6.755, 6.369], [-7.093, -9.494, 6.369], [-3.999, -4.135, 6.369], [-0.905, -9.494, 6.369], [-1.581, -5.187, 6.368], [-7.769, -5.187, 6.368], [-4.675, -10.546, 6.368], [-9.282, -8.932, 5.5], [-6.188, -3.573, 5.5], [-3.093, -8.932, 5.5], [-13.234, -9.105, 16.433], [-10.535, -15.907, 16.371], [-13.505, -14.418, 17.137], [-10.553, -10.785, 16.333], [-8.606, -6.74, 16.639], [-15.163, -18.276, 17.145], [-8.28, -12.119, 16.709], [-15.701, -13.331, 16.717], [-12.996, -11.856, 16.646], [-10.864, -8.108, 17.099], [-12.911, -16.957, 16.894], [-10.772, -13.363, 17.119], [-8.404, -9.578, 17.391], [-15.401, -10.752, 17.138], [-8.359, -14.682, 17.027], [-15.449, -15.921, 16.013], [-14.342, -11.502, 19.342], [-12.104, -18.13, 19.299], [-14.39, -16.818, 19.171], [-12.141, -12.765, 19.271], [-9.807, -8.792, 19.421], [-16.724, -20.875, 19.373], [-9.728, -14.179, 19.364], [-16.664, -15.613, 19.503], [-12.06, -10.126, 18.903], [-9.77, -16.778, 18.976], [-12.064, -15.409, 19.21], [-9.76, -11.484, 19.149], [-16.74, -12.763, 19.155], [-14.345, -19.517, 19.251], [-16.694, -18.171, 19.247], [-14.458, -14.116, 19.368], [-12.937, -8.946, 21.571], [-10.616, -15.645, 21.571], [-12.937, -14.305, 21.571], [-10.616, -10.286, 21.571], [-8.296, -6.267, 21.571], [-15.257, -18.325, 21.571], [-8.296, -11.626, 21.571], [-15.258, -12.966, 21.571], [-12.937, -11.626, 21.571], [-10.616, -7.606, 21.571], [-12.937, -16.985, 21.571], [-10.616, -12.966, 21.571], [-8.296, -8.946, 21.571], [-15.257, -10.286, 21.571], [-8.296, -14.305, 21.571], [-15.257, -15.645, 21.571], [-13.85, -10.528, 23.787], [-11.529, -17.226, 23.787], [-13.85, -15.887, 23.787], [-11.529, -11.867, 23.787], [-9.209, -7.848, 23.787], [-16.17, -19.906, 23.787], [-9.209, -13.207, 23.787], [-16.17, -14.547, 23.787], [-11.529, -9.188, 23.787], [-9.209, -15.887, 23.787], [-11.529, -14.547, 23.787], [-9.209, -10.528, 23.787], [-16.17, -11.867, 23.787], [-13.85, -18.566, 23.787], [-16.17, -17.226, 23.787], [-13.85, -13.207, 23.787]]}, "structure_relaxed_by_DFT": {"cell_angstrom": [[-9.282, -5.359, 0.0], [0.0, -10.718, 0.0], [0.0, 0.0, 29.287]], "elements": ["Co", "Co", "Co", "Si", "Si", "Si", "Si", "Si", "Si", "Si", "Si", "Si", "Co", "Co", "Co", "Co", "Co", "Co", "Co", "Co", "Co", "Si", "Si", "Si", "Co", "Co", "Co", "Si", "Si", "Si", "Si", "Si", "Si", "Si", "Si", "Si", "Co", "Co", "Co", "Co", "Co", "Co", "Co", "Co", "Co", "Si", "Si", "Si", "Co", "Co", "Co", "Si", "Si", "Si", "Si", "Si", "Si", "Si", "Si", "Si", "Co", "Co", "Co", "Co", "Co", "Co", "Co", "Co", "Co", "Si", "Si", "Si", "Co", "Co", "Co", "Si", "Si", "Si", "Si", "Si", "Si", "Si", "Si", "Si", "Co", "Co", "Co", "Co", "Co", "Co", "Co", "Co", "Co", "Si", "Si", "Si", "Cu", "Cu", "Cu", "Cu", "Cu", "Cu", "Cu", "Cu", "Au", "Au", "Au", "Au", "Au", "Au", "Au", "Au", "Cu", "Cu", "Cu", "Cu", "Cu", "Cu", "Cu", "Cu", "Au", "Au", "Au", "Au", "Au", "Au", "Au", "Au", "Cu", "Cu", "Cu", "Cu", "Cu", "Cu", "Cu", "Cu", "Au", "Au", "Au", "Au", "Au", "Au", "Au", "Au", "Cu", "Cu", "Cu", "Cu", "Cu", "Cu", "Cu", "Cu", "Au", "Au", "Au", "Au", "Au", "Au", "Au", "Au"], "positions_angstrom": [[-0.001, -3.505, 15.113], [-6.239, -14.334, 15.172], [-3.005, -8.938, 15.119], [-2.523, -11.029, 14.548], [-8.696, -10.968, 14.634], [-5.541, -5.648, 14.639], [-2.132, -3.117, 14.638], [-8.306, -13.737, 14.615], [-5.149, -8.45, 14.68], [-4.744, -12.745, 14.736], [-1.584, -7.317, 14.624], [-7.71, -7.386, 14.565], [-0.656, -1.358, 13.879], [-6.874, -12.121, 13.869], [-3.751, -6.768, 13.847], [-7.066, -9.432, 13.797], [-4.008, -4.059, 13.834], [-0.84, -9.457, 13.861], [-1.531, -5.214, 13.792], [-7.764, -5.25, 13.858], [-4.641, -10.613, 13.838], [0.002, -3.556, 12.954], [-6.203, -14.294, 12.992], [-3.084, -8.929, 12.964], [-3.097, -12.51, 12.815], [-0.002, -7.144, 12.791], [-6.171, -7.139, 12.797], [-2.522, -3.908, 12.086], [-8.704, -14.635, 12.088], [-5.594, -9.265, 12.081], [-5.23, -11.952, 12.101], [-2.13, -6.584, 12.079], [-8.314, -6.575, 12.087], [-1.533, -10.945, 12.089], [-7.735, -10.939, 12.088], [-4.629, -5.576, 12.096], [-0.649, -4.995, 11.294], [-6.831, -4.989, 11.298], [-3.737, -10.36, 11.305], [-0.906, -2.296, 11.296], [-7.098, -13.021, 11.312], [-4.001, -7.657, 11.302], [-7.72, -8.775, 11.295], [-4.635, -3.417, 11.309], [-1.539, -8.783, 11.295], [-3.094, -1.786, 10.499], [0.0, -7.149, 10.492], [-6.187, -7.139, 10.494], [-6.188, -10.718, 10.261], [-3.094, -5.359, 10.261], [0.0, 0.0, 10.261], [-8.698, -7.464, 9.543], [-5.604, -12.823, 9.543], [-2.51, -7.464, 9.543], [-8.303, -10.171, 9.544], [-5.209, -4.812, 9.544], [-2.115, -10.171, 9.544], [-1.563, -3.802, 9.543], [-7.751, -14.52, 9.543], [-4.657, -9.161, 9.543], [-3.764, -3.172, 8.772], [-0.67, -8.531, 8.772], [-6.858, -8.531, 8.772], [-3.959, -11.231, 8.772], [-0.865, -5.872, 8.772], [-7.053, -5.872, 8.772], [-1.558, -1.675, 8.772], [-7.746, -12.393, 8.772], [-4.652, -7.034, 8.772], [-6.188, -10.718, 8.02], [-3.094, -5.359, 8.02], [-9.282, -5.359, 8.02], [-9.282, -8.932, 7.8], [-6.188, -3.573, 7.8], [-3.094, -8.932, 7.8], [-2.543, -11.051, 6.868], [-8.731, -11.051, 6.868], [-5.637, -5.692, 6.868], [-2.11, -2.99, 6.869], [-8.298, -13.708, 6.869], [-5.204, -8.349, 6.869], [-4.628, -12.755, 6.868], [-1.534, -7.396, 6.868], [-7.722, -7.396, 6.868], [-0.607, -1.396, 6.369], [-6.795, -12.114, 6.369], [-3.701, -6.755, 6.369], [-7.093, -9.494, 6.369], [-3.999, -4.135, 6.369], [-0.905, -9.494, 6.369], [-1.581, -5.187, 6.368], [-7.769, -5.187, 6.368], [-4.675, -10.546, 6.368], [-9.282, -8.932, 5.5], [-6.188, -3.573, 5.5], [-3.093, -8.932, 5.5], [-13.256, -9.166, 16.414], [-10.649, -15.935, 16.502], [-13.552, -14.5, 17.04], [-10.665, -10.753, 16.32], [-8.613, -6.694, 16.581], [-15.227, -18.321, 17.097], [-8.341, -12.118, 16.723], [-15.74, -13.392, 16.688], [-13.073, -11.946, 16.6], [-10.864, -8.037, 17.036], [-13.001, -17.026, 16.869], [-10.789, -13.363, 17.078], [-8.476, -9.585, 17.346], [-15.454, -10.798, 17.083], [-8.389, -14.696, 16.936], [-15.523, -15.969, 15.993], [-14.346, -11.536, 19.265], [-12.126, -18.179, 19.247], [-14.391, -16.854, 19.131], [-12.142, -12.781, 19.213], [-9.858, -8.846, 19.359], [-16.746, -20.914, 19.292], [-9.725, -14.221, 19.285], [-16.63, -15.638, 19.389], [-12.066, -10.162, 18.647], [-9.774, -16.835, 18.993], [-12.058, -15.426, 19.084], [-9.759, -11.506, 19.107], [-16.739, -12.814, 19.075], [-14.348, -19.569, 19.159], [-16.691, -18.2, 19.192], [-14.44, -14.14, 19.284], [-12.916, -8.938, 21.458], [-10.595, -15.636, 21.458], [-12.916, -14.297, 21.458], [-10.595, -10.278, 21.458], [-8.275, -6.258, 21.458], [-15.236, -18.316, 21.458], [-8.275, -11.617, 21.458], [-15.236, -12.957, 21.458], [-12.916, -11.617, 21.459], [-10.595, -7.598, 21.459], [-12.916, -16.976, 21.459], [-10.595, -12.957, 21.459], [-8.275, -8.938, 21.459], [-15.236, -10.278, 21.459], [-8.275, -14.297, 21.459], [-15.236, -15.637, 21.459], [-13.829, -10.519, 23.674], [-11.508, -17.218, 23.674], [-13.829, -15.878, 23.674], [-11.508, -11.859, 23.674], [-9.188, -7.84, 23.674], [-16.149, -19.897, 23.674], [-9.188, -13.199, 23.674], [-16.149, -14.538, 23.674], [-11.508, -9.179, 23.675], [-9.188, -15.878, 23.675], [-11.508, -14.538, 23.675], [-9.188, -10.519, 23.675], [-16.149, -11.859, 23.675], [-13.829, -18.558, 23.675], [-16.149, -17.218, 23.675], [-13.829, -13.199, 23.675]]}, "notes_on_the_results": {"warnings": ["The first layer has been pulled out of shape. For 1 of its 8 Au, the nearest atom of the film's other layers is 3.45 Å away, against 2.64 Å as it was laid. Parting the film just behind that layer wasn't calculated."]}, "run_times": ["search of a film's placings with PET-MAD (160 atoms): 170 s on 16 vCPUs (AMD EPYC).", "r²SCAN+rVV10 relaxation of a slab, 5 runs (64 to 160 atoms): 73 to 1,137 s each on 16 vCPUs (AMD EPYC)."]}